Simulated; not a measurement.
{"formula": "Rb2S3", "space_group": "Cmc2_1", "property": "relaxed structure and formation energy", "method": {"name": "r²SCAN+rVV10", "program": "dft", "known_error": "On compounds with a large volume per atom in our tests, it missed measured formation enthalpies by 0.06 eV per atom and volumes by 1.7% on average. Its competing phases and elements may have used one too. Put on one zero, their energies agreed within 0.13 meV per atom in nine of ten, but about one magnetic run in fifty ended in another state."}, "notes": ["A learned potential took the relaxation's first steps, and DFT finished it. No distortion of lower symmetry was looked for, except any that an order of spins or orbitals brings, so the crystal may be unstable against one.", "The hull is built from a list of measured and predicted phases of these elements, in the same method. Most of those were relaxed by a learned potential and then loosely by DFT, which in a few left the potential's cell as it was.", "A label such as Rb1 counts that element's sites, in the structure's order.", "The formation energy is relative to bcc Rb and orthorhombic S₈.", "The gap in r²SCAN+rVV10 is typically 20 to 30% too narrow, by our tests."], "caution": "Some of these results are doubtful; see the notes after them.", "structure": {"cell": {"a": 7.449, "b": 10.387, "c": 7.616}, "sites": [["Rb", "4a", 0, 0.0733, 0], ["Rb", "4a", 0, 0.3957, 0.2258], ["S", "4a", 0, 0.2949, 0.6869], ["S", "8b", 0.2248, 0.3383, 0.8406]], "relaxed_in": "r²SCAN+rVV10", "before_relaxation": {"source": "a measured one from the Crystallography Open Database", "space_group": "Cmc2_1", "cell": {"a": 7.513, "b": 10.375, "c": 7.769}, "sites": [["Rb", "4a", 0, 0.07, 0], ["Rb", "4a", 0, 0.3951, 0.2224], ["S", "4a", 0, 0.2947, 0.6833], ["S", "8b", 0.2242, 0.3387, 0.8341]]}}, "values": {"formation_energy_eV_per_atom": -0.976, "energy_above_hull_meV_per_atom": 0, "cohesive_energy_eV_per_atom": 3.15, "band_gap_eV": 1.58, "gap_is_direct": false, "least_direct_gap_eV": 1.64, "density_g_per_cm3": 3.01, "volume_Å3_per_atom": 29.46, "magnetic_order": "none", "dimensions_of_bonding": 3, "is_polar": true, "nearest_neighbours_Å": {"S–S": 2.09, "Rb–S": 3.23}, "neighbours": {"Rb1": "8 S (7 at 3.31 to 3.44 and 1 at 4.08 Å) and 1 Rb at 3.76 Å [2 more S at 4.22 Å]", "Rb2": "8 S at 3.23 to 3.66 Å [3 more S at 4.23 to 4.24 Å]", "S1": "2 S at 2.09 Å (106° apart) and 4 Rb at 3.23 to 4.08 Å", "S2": "1 S at 2.09 Å and 6 Rb at 3.30 to 3.44 Å"}, "lowest_mixture_of_other_formulas": [{"formula": "Rb2S2", "space_group": "P-62m", "share_of_atoms": 0.533, "formation_energy_eV_per_atom": -1.103, "structure_is_from": "the Materials Project"}, {"formula": "Rb2S5", "space_group": "P2_12_12_1", "share_of_atoms": 0.467, "formation_energy_eV_per_atom": -0.74, "structure_is_from": "the Materials Project"}], "energy_above_that_mixture_meV_per_atom": -43}, "measured": ["Measured at an unlisted temperature: a = 7.513 Å, b = 10.375 Å and c = 7.769 Å (Böttcher, Zeitschrift für anorganische und allgemeine Chemie 461, 13, 1980; COD 1527164). The relaxed volume is 2.7% smaller. In the measured cell, the relaxed fractional coordinates put every atom within 0.05 Å of its measured place.", "Measured: density 2.68 g/cm³.", "Measured: volume 30.28 Å³/atom (diffraction)."], "notes_on_the_results": {"notes": ["Learned potentials relaxed some other structures of this formula and put them higher, and DFT didn't calculate them, so one may still be lower. The nearest is in space group Pnma, and is estimated to lie about 25 meV per atom higher.", "The relaxed crystal is itself among the listed phases, one from the Materials Project, and the Materials Project or the COD lists a sample in its space group.", "No moments survive from a start with parallel spins.", "The band gap is indirect, from a point near k = (0.64, 0, 0) to the zone-boundary point k = (0, 1, 0). The least direct gap lies at the zone-boundary point k = (0, 1, 0). Here k is in the reciprocal axes of the conventional cell."]}, "run_times": {"relaxation_and_ground_state": ["r²SCAN+rVV10 single point, 2 runs (10 atoms): 13 s (36 k-points, spin-polarised) and 13 s (128 k-points) on 4 vCPUs.", "r²SCAN+rVV10 relaxation (10 atoms, 36 k-points, 7 steps): 11 s on 4 vCPUs (AMD EPYC 9R45).", "r²SCAN+rVV10 single point with band energies, 3 runs (10 atoms, 36 k-points): from 9 s (bands at 7 k-points) to 14 s (bands at 11 k-points) on 4 vCPUs, summing to 33 s.", "Together these used 4.7 vCPU-minutes."]}}